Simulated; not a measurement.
{"formula": "NdCdCr2O8", "space_group": "I-4m2", "property": "effective masses", "method": {"name": "r²SCAN+U without spin–orbit coupling or phonons, as the bare bands' conductivity masses, averaged over each edge's carriers at 300 K", "program": "Our DFT code and BoltzTraP2 26.3.1"}, "notes": ["A carrier's mass is the harmonic mean over directions.", "The distance to the next band is the least at one k-point, among the states within 0.1 eV of the edge.", "The masses are averaged over magnetic domains.", "Real 4f levels, which are left out, can lie within the gap, and then take the place of a band edge.", "The moments are held in their order, which a real crystal may have lost at 300 K. Another order, even of nearly the same energy, can halve or double a heavy mass.", "These masses can depend strongly on the U, and with the same U two codes differed by a quarter in one of our tests. Real carriers in such a crystal may hop as small polarons, which are left out.", "The remaining notes are on the crystal's structure and ground state.", "Nd is calculated as trivalent, with its 4f electrons held in the core, so their moment and levels are left out. Its PAW file is pslibrary's, regenerated with an added f projector that was set by agreement with VASP.", "r²SCAN+U can choose the wrong magnetic order, or give one to a crystal that really has none."], "caution": "Some of these results are doubtful; see the notes after them.", "structure": {"cell": {"a": 7.264, "c": 6.323}, "sites": [["Nd", "2a", 0, 0, 0], ["Cd", "2c", 0, 0.5, 0.25], ["Cr", "2b", 0, 0, 0.5], ["Cr", "2d", 0, 0.5, 0.75], ["O", "8i", 0.1786, 0, 0.6601], ["O", "8i", 0.3178, 0, 0.0842]], "relaxed_in": "r²SCAN+U (U = 1 eV on Cr)", "starting_structure": "a calculated one from the Alexandria database"}, "values": {"electron_mass_mₑ": 1.8, "electron_masses_by_direction_mₑ": {"in the ab plane": 1.9, "along c": 1.8}, "electron_density_of_states_mass_mₑ": 1.7, "effective_density_of_conduction_states_at_300_K_per_cm3": 5.6e+19, "distance_to_the_next_conduction_band_of_its_spin_eV": 0.28, "hole_mass_mₑ": 23, "hole_masses_by_direction_mₑ": {"in the ab plane": 22, "along c": 24}, "hole_density_of_states_mass_mₑ": 15, "effective_density_of_valence_states_at_300_K_per_cm3": 1.5e+21, "distance_to_the_next_valence_band_of_its_spin_eV": 1.97}, "ground_state": {"method": "r²SCAN+U", "program": "our DFT code", "energy_above_hull_meV_per_atom": 30, "magnetic_order_without_4f_moments": "antiferromagnetic"}, "notes_on_the_results": {"notes": ["The gap of these bands, 0.23 eV, is well under HSE06's, 1.71, but HSE06 can overstate the gaps of such compounds, so either may be the nearer.", "The real crystal may be a metal, without these band edges.", "The magnetic cell is twice as large as the crystal's primitive cell. That folds the bands, so the next band can be the same one, brought from another wavevector.", "The remaining notes are on the crystal's structure and ground state.", "In our tests on oxides of tetravalent or pentavalent Cr, so narrow a gap in r²SCAN with a U was typically a quarter of HSE06's. So it may be several times too narrow, though the only one that we could set against measurement was too wide."], "on_the_method": {"known_error": "We have no test on magnets or on bands as narrow as its holes', whose masses depend strongly on the functional and the U, and whose real carriers often hop as small polarons."}}, "run_times": {"this_property": ["Our DFT code, r²SCAN+U single point with band energies, 5 runs (24 atoms, 256 k-points, spin-polarised): from 28 s (bands at 5 k-points) to 3.9 min (bands at 320 k-points) on 16 vCPUs, summing to 12 min.", "BoltzTraP2, band interpolation and Boltzmann transport (24 atoms, 10 bands, 213 irreducible k-points): 5 s on 4 vCPUs (AMD EPYC).", "Together these used 3.3 vCPU-hours."]}}